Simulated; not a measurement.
{"material": "amorphous Hf₆₄Al₃₆ oxide", "nominal_atomic_percent": {"Al": 12.77, "Hf": 22.7, "O": 64.54}, "how_its_cells_were_made": "The learned potential PET-MAD-S 1.6 cooled 6 melts of about 100 atoms (starting temperature 4200 to 4500 K) at 91 to 98 K/ps, with its pressure corrected to DFT's, to 45% of their starting temperature, and then to 300 K in a few ps. VASP, in r²SCAN+rVV10 without spin, then relaxed each glass's atoms and volume at 0 K. Springs kept the hot anions from pairing. So fast a quench leaves more disorder than a real glass has, and the composition may really crystallise or unmix.", "cells": 6, "density": {"method": "The volume that VASP's r²SCAN+rVV10 gave after the learned potential's quench.", "known_error": "It was 4% from the measured density (root mean square) in 45 oxide glasses and dense films.", "g_per_cm3": 7.64}, "thermal_conductivity": {"method": "Calculated by the harmonic theory of Allen and Feldman, in r²SCAN+rVV10 without spin, by our plane-wave PAW DFT code. That relaxed each cell's atoms again at its volume, to 0.003 eV/Å, and found its force constants by perturbation theory, at 500 eV and Γ. They were interpolated to 4×4×4 wavevectors, with the long-ranged forces of the Born charges. A mode's diffusivity sums its couplings to the others by the heat flux, and we gave that sum's delta function a Gaussian's standard deviation of 1.2 to 1.3 meV, which is four spacings of the lower half of the modes. The modes have Bose–Einstein statistics, and the structure is frozen at every temperature. Anharmonicity, the long free paths of sound waves, any electrons' heat and a film's interfaces are left out.", "known_error": "It usually reads low, and it failed its check on films. For about 55 bulk oxide glasses at room temperature, it gave a median 0.8 of the measured value, and 0.65 to 1.1 for eight in ten. About a quarter of those were measured as diffusivities, which we multiplied by our own heat capacities. For 19 oxide and nitride films the median was 0.8 too, but that range was 0.5 to 1.6, and it predicted the changes between one laboratory's films no better than assuming none. In–Zn and In–Ga–Zn oxides read 0.45 to 0.75, and no oxide of Hf or Zr could be checked. Other temperatures are nearly unchecked, and the cold values can be much lower still, as Si₃N₄'s was at 100 K.", "numerical_tests": "In tests on three to fourteen oxide cells each, other k-points, a higher cutoff or HSE06 moved the value at 300 K by under 2%. Twice the atoms moved Al₂O₃'s by 2%, and SiO₂'s by −1 ± 8%. VASP's force constants, with our own sum, agreed within 3% in two cells.", "cautions": ["Some of these results are doubtful; see the notes after them."], "at_300_k_w_per_m_k": 0.865, "its_standard_error_over_the_cells": 0.01, "by_cell_at_300_k_w_per_m_k": {"1": 0.849, "2": 0.863, "3": 0.85, "4": 0.857, "5": 0.929, "6": 0.841}, "thermal_diffusivity_at_300_k_mm2_per_s": 0.342, "by_temperature_w_per_m_k": {"100 K": 0.382, "150 K": 0.552, "200 K": 0.687, "250 K": 0.789, "300 K": 0.865, "400 K": 0.962, "500 K": 1.02, "600 K": 1.05}, "notes_on_the_results": {"cautions": ["In cell 2, some interpolated modes away from Γ are imaginary, and are left out."]}}, "minimum_thermal_conductivity": {"method": "Cahill and Pohl's formula, for comparison, with the speeds of sound from Voigt's averages of VASP's r²SCAN+rVV10 elastic constants. For those a learned potential proposed how the ions follow a strain.", "known_error": "For about 75 oxides and nitrides, the value at 300 K was a median 1.0 times the measured one, and 0.7 to 1.6 for eight in ten. Such cells' Young's moduli average about a fifth under the measured ones, so the speeds are probably a tenth low.", "longitudinal_and_transverse_speeds_km_per_s": [5.11, 2.72], "at_300_k_w_per_m_k": 1.0, "at_high_temperature_w_per_m_k": 1.1}, "thermodynamics": {"method": "Our harmonic sums over the same r²SCAN+rVV10 modes of our DFT code, at constant volume.", "known_error": "They weren't checked against measurements. They leave out anharmonicity, expansion, the glass transition and the configurational entropy.", "heat_capacity_j_per_g_k": {"100 K": 0.127, "150 K": 0.196, "200 K": 0.253, "250 K": 0.297, "300 K": 0.331, "400 K": 0.375, "500 K": 0.401, "600 K": 0.416}, "vibrational_entropy_at_300_k_j_per_k_and_mole_of_atoms": 18.1, "zero_point_energy_mev_per_atom": 75.0}, "vibrations": {"method": "Our sums over the same harmonic r²SCAN+rVV10 modes and Allen–Feldman diffusivities of our DFT code, with the cells pooled. A participation ratio is 1 where all atoms share a mode's energy equally.", "known_error": "They weren't checked against measurements. In four cells of various glasses, VASP's wavenumbers agreed within about 5 cm⁻¹ (root mean square). So small a cell describes the lowest band poorly, and overstates a localised mode's participation ratio.", "columns": ["per cent of the modes", "their mean diffusivity in mm²/s", "per cent of the conductivity at 300 K", "their mean participation ratio at Γ", "per cent of the infrared intensity at Γ, by the Born charges of every cell"], "by_wavenumber_per_cm": {"0 to 100": [8.1, 0.544, 17.7, 0.2, 0.8], "100 to 200": [16.3, 0.347, 22.0, 0.26, 4.5], "200 to 300": [14.0, 0.306, 15.4, 0.39, 13.8], "300 to 400": [14.2, 0.336, 15.3, 0.39, 19.6], "400 to 500": [13.5, 0.333, 12.5, 0.36, 18.5], "500 to 600": [11.9, 0.288, 8.0, 0.32, 18.1], "600 to 700": [8.4, 0.288, 4.6, 0.28, 10.0], "700 to 800": [7.6, 0.259, 3.0, 0.22, 8.3], "800 to 900": [5.2, 0.197, 1.3, 0.13, 5.4], "900 to 1000": [0.8, 0.091, 0.1, 0.06, 0.8], "1000 to 1100": [0.1, 0.014, 0.0, 0.02, 0.2]}}, "dielectric_response": {"method": "Perturbation theory in r²SCAN+rVV10 by our DFT code, on a shifted 2×2×2 mesh, with the ions' part from the harmonic modes at Γ. One soft mode can dominate that part in a cell, so these are medians over every cell.", "known_error": "These weren't themselves checked against measurements. In 356 oxide cells both constants were a median 2% above those of a method in VASP, whose static constant erred by about 25% against measured oxides. That one was 1.6 to 1.8 times too high for five of nine films with much La or Zr, and only 0.4 to 0.6 of the four highest measured constants, those of Nb₂O₅, SrTa₂O₆, LaLuO₃ and a bismuth borate.", "electronic_dielectric_constant": 3.89, "static_dielectric_constant": 16.7, "mean_born_charges_e": {"Al": 3.0, "Hf": 4.83, "O": -2.29}}, "run_times": ["r²SCAN+rVV10 relaxation, perturbation theory with a field and Allen–Feldman sums in our DFT code, 6 runs (96 to 104 atoms): 608 to 765 s each on 16 vCPUs (AMD EPYC)."]}